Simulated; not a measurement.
{"subject": "a clean grain boundary", "material": "Al (fcc)", "boundary": "Σ21 (541)[-111] symmetric tilt boundary", "method": "Plane-wave PAW DFT in our DFT code, at 0 K, without vibrations or spin–orbit coupling. The cell is a periodic bicrystal of 88 atoms, with two equivalent boundaries about 14 Å apart. r²SCAN relaxed its atoms (to 0.01 eV/Å, from a shaken start in place of the program's test for saddles) and its third vector, with the other two held at r²SCAN's bulk lattice. The boundary's energy is the bicrystal's excess over the perfect crystal, on the same k-points in the plane. The work of separation is the energy to part one boundary into two faces in the same repeat, so it has no plastic work and no larger reconstruction. The faces are as the cut leaves them, and may keep part of the boundary. r²SCAN relaxed the faces on a coarser mesh, and their energy is on the bicrystal's. The values in PBEsol and RPBE are single points on r²SCAN's structures, scaled evenly to each method's own bulk volume. The bicrystal's mesh has 300 k-points, a Gaussian smearing of 0.15 eV is extrapolated to none, and the smooth cutoff's middle is 450 eV in r²SCAN, 450 eV in PBEsol and 450 eV in RPBE. The search for lower electronic states was on for these energies.", "search": "Potentials only proposed the structures. 850 trials, many with annealing, varied the grains' slide and the boundary's number of atoms, in repeats of up to 2 coincidence cells. Most ran on the learned potential NEP89, and the learned potential PET-MAD ranked the best. The first two searches, which were independent, ended on the same energy. r²SCAN relaxed 4 candidates, and this is the lowest that ended soundly, or the simplest within 0.003 J/m² plus 0.7% of it. The cut is the weakest that the potential found among 75 flat and wavy ones.", "lab_check": "This sort missed its lab check, of clean boundaries in metals. The median of three of our higher-energy boundaries stood for a polycrystal. The energies were measured hot, and ours are at 0 K. Works of separation are unchecked.", "our_tests": "These are of samples from all our crystals. Of 62 boundaries searched again, about three times as long and from other seeds, 4 fell by 3 to 5% in energy and no other by over 1%. In 30, grains 1.7 times as thick changed the energy by 1.3% on average (at most 6.5%), and the excess volume by 0.03 Å (10% of its mean). Relaxing 13 again, with no symmetry and the program's own tolerances and test for saddles, left 12 within 0.5%, while one grain of the other transformed. On six, VASP's r²SCAN was within 3% of our DFT code's in the work of separation, and in the energy within 4%, or 0.003 J/m² for a twin of 0.02.", "doubts": ["Some of these results are doubtful; see the notes after them."], "geometry": {"relation": "The upper grain is the lower one turned by 180° about the boundary's normal.", "disorientation_deg": 21.8, "lower_grain's_directions": {"x": "[-111]", "y": "[1-23]"}, "r²SCAN_lattice_constants_A": [3.995, 3.995, 3.995], "in_series": ["symmetric tilt about [-111], at 21.8° (the tilt angle, which is 0° on (110))"]}, "boundary_energy_J_m2": {"r²SCAN": 0.603, "PBEsol": 0.503, "RPBE": 0.446}, "work_of_separation_J_m2": {"r²SCAN": 1.65, "PBEsol": 1.84, "RPBE": 1.38}, "agreement": "The methods agree on the sign of the boundary's energy, and span 26% of r²SCAN's value. The methods agree on the sign of the work of separation, and span 28% of r²SCAN's value.", "r²SCAN_plain_faces": {"about": "r²SCAN relaxed the perfect crystal's slab, 14 Å thick or more and in its smallest repeat, at the flat cut on this plane that the potential found weakest. Where the grains' planes differ, it's the mean of their two slabs. The work to those faces is the work of that cleaving less the boundary's energy.", "work_of_cleaving_the_perfect_crystal_J_m2": 2.24, "work_of_separation_to_those_faces_J_m2": 1.64}, "r²SCAN_form": {"about": "A bond joins atoms within 3.41 Å. An atom is disturbed if its nearest shells, of twelve or more atoms, lie, as a root mean square, over a tenth of the shortest bond from their places in either grain. A hole's radius is the distance from its middle to the nearest nucleus. Counts are for one boundary.", "excess_volume_A3_per_A2": 0.4, "repeat_in_coincidence_cells": 1, "repeat's_area_A2": 51.7, "the_boundary's_plane_is": "a mirror", "disturbed_atoms_per_nm2": 32.9, "net_bonds_missing_per_nm2": 19.3, "bonds_cut_in_separation_per_nm2": 42.5, "shortest_distances_A": {"bicrystal": {"Al–Al": 2.58}, "bulk": {"Al–Al": 2.82}}, "roomiest_hole's_radius_A": {"bicrystal": 2.17, "bulk": 2.0}}, "r²SCAN_sites": {"about": "The 12 most disturbed of the boundary's unlike sites, and then the bulk's.", "columns": ["element", "height_over_the_boundary_A", "in_each_repeat", "bonds", "shortest_bond_A", "mean_bond_A", "voronoi_volume_A3"], "rows": [["Al", 0.0, 1, 9, 2.58, 2.73, 16.4], ["Al", 0.0, 1, 9, 2.8, 2.88, 19.5], ["Al", 0.0, 1, 11, 2.73, 2.79, 15.8], ["Al", 0.0, 1, 11, 2.68, 2.95, 18.5], ["Al", 1.31, 2, 11, 2.61, 2.79, 16.0], ["Al", 0.0, 1, 12, 2.81, 2.88, 16.9], ["Al", 1.86, 2, 11, 2.73, 2.88, 17.6], ["Al", 2.54, 2, 10, 2.58, 2.77, 16.4], ["Al", 1.55, 2, 12, 2.8, 2.89, 17.0], ["Al", 2.7, 2, 11, 2.73, 2.82, 16.6], ["Al", 1.42, 2, 12, 2.73, 2.83, 16.1], ["Al", 3.49, 2, 11, 2.75, 2.85, 17.1], ["Al", "bulk", null, 12, 2.82, 2.82, 15.9]]}, "r²SCAN_other_forms": [{"repeat_in_coincidence_cells": 1, "boundary_energy_J_m2": 0.604, "excess_volume_A3_per_A2": 0.39}, {"repeat_in_coincidence_cells": 2, "boundary_energy_J_m2": 0.642, "excess_volume_A3_per_A2": 0.39}], "r²SCAN_structure": {"about": "The relaxed bicrystal, in Cartesian Å. One boundary lies at z = 13.96, and the other at about 0.", "cell": [[6.919, 0.0, 0.0], [0.0, 7.473, 0.0], [0.0, 0.0, 27.914]], "atoms": ["Al 3.40 7.29 0.00", "Al 0.76 1.33 0.00", "Al 5.76 5.77 0.00", "Al 1.12 4.11 0.00", "Al 3.34 2.50 0.00", "Al 5.77 3.15 1.31", "Al 3.46 4.82 1.42", "Al 1.15 6.44 1.55", "Al 5.70 0.47 1.86", "Al 3.47 2.10 2.54", "Al 1.18 3.72 2.70", "Al 5.78 5.36 2.92", "Al 3.44 6.94 3.19", "Al 1.11 1.04 3.49", "Al 5.78 2.65 3.96", "Al 3.48 4.29 4.22", "Al 1.15 5.88 4.46", "Al 5.76 7.47 4.78", "Al 3.45 1.58 5.19", "Al 1.16 3.20 5.45", "Al 5.77 4.81 5.73", "Al 3.46 6.41 6.02", "Al 1.14 0.53 6.34", "Al 5.77 2.13 6.70", "Al 3.46 3.74 6.98", "Al 1.15 5.35 7.25", "Al 5.78 6.94 7.62", "Al 3.46 1.06 7.93", "Al 1.15 2.66 8.23", "Al 5.76 4.28 8.50", "Al 3.47 5.89 8.77", "Al 1.16 0.01 9.18", "Al 5.77 1.60 9.50", "Al 3.44 3.18 9.74", "Al 1.14 4.82 10.00", "Al 5.81 6.43 10.47", "Al 3.48 0.54 10.76", "Al 1.14 2.11 11.04", "Al 5.74 3.75 11.26", "Al 3.45 5.38 11.42", "Al 1.22 7.00 12.10", "Al 5.77 1.03 12.41", "Al 3.46 2.65 12.53", "Al 1.15 4.33 12.65", "Al 6.16 6.14 13.96", "Al 1.16 1.70 13.96", "Al 5.80 3.36 13.96", "Al 3.58 4.98 13.96", "Al 3.52 0.18 13.96", "Al 1.15 4.33 15.26", "Al 3.46 2.65 15.38", "Al 5.77 1.03 15.51", "Al 1.22 7.00 15.81", "Al 3.45 5.38 16.50", "Al 5.74 3.75 16.66", "Al 1.14 2.11 16.88", "Al 3.48 0.54 17.15", "Al 5.81 6.43 17.45", "Al 1.14 4.82 17.92", "Al 3.44 3.18 18.17", "Al 5.77 1.60 18.42", "Al 1.16 0.01 18.73", "Al 3.47 5.89 19.15", "Al 5.76 4.28 19.41", "Al 1.15 2.66 19.69", "Al 3.46 1.06 19.98", "Al 5.78 6.94 20.30", "Al 1.15 5.35 20.66", "Al 3.46 3.74 20.94", "Al 5.77 2.13 21.21", "Al 1.14 0.53 21.57", "Al 3.46 6.41 21.89", "Al 5.77 4.81 22.18", "Al 1.16 3.20 22.46", "Al 3.45 1.58 22.72", "Al 5.76 7.47 23.14", "Al 1.15 5.88 23.45", "Al 3.48 4.29 23.70", "Al 5.78 2.65 23.95", "Al 1.11 1.04 24.42", "Al 3.44 6.94 24.72", "Al 5.78 5.36 24.99", "Al 1.18 3.72 25.22", "Al 3.47 2.10 25.37", "Al 5.70 0.47 26.06", "Al 1.15 6.44 26.36", "Al 3.46 4.82 26.49", "Al 5.77 3.15 26.61"]}, "notes_on_the_results": {"doubts": ["With all its atoms free, the cleaved cell's thin grains or its second boundary changed, and r²SCAN's work of separation was 1.66 J/m². So the half of it around that boundary was held, which can leave the work a few per cent high."]}, "run_times": ["search for the boundary's low forms, on the learned potential NEP89 (in LAMMPS) and the learned potential PET-MAD, 2 runs: 443 to 495 s each on 16 vCPUs (AMD EPYC).", "r²SCAN relaxation of the bulk, in our DFT code (1 atoms): 8 s on 16 vCPUs (AMD EPYC).", "r²SCAN relaxation of one form of the boundary, with single points of it and of the perfect crystal, in our DFT code, 3 runs (88 to 94 atoms): 368 to 884 s each on 16 vCPUs (AMD EPYC, Intel Xeon).", "r²SCAN relaxation of one form of the boundary, with single points of it and of the perfect crystal, in our DFT code (176 atoms): 441 s on 32 vCPUs (AMD EPYC).", "r²SCAN single points of the bicrystal and the perfect crystal, in our DFT code, 2 runs (88 atoms): 353 to 1,050 s each on 16 vCPUs (AMD EPYC, Intel Xeon).", "search for the weakest cut, on the learned potential PET-MAD, 2 runs (88 atoms): 49 to 64 s each on 16 vCPUs (Intel Xeon).", "r²SCAN relaxation and single point of the cleaved cell, in our DFT code, 2 runs (88 atoms): 436 to 559 s each on 32 vCPUs (AMD EPYC 9755).", "PBEsol relaxation of the bulk, in our DFT code (1 atoms): 8 s on 16 vCPUs (AMD EPYC).", "PBEsol single points of the bicrystal and the perfect crystal, in our DFT code, in which at least one calculation stopped for want of memory: 913 s on 16 vCPUs (Intel Xeon).", "PBEsol single points of the bicrystal and the perfect crystal, in our DFT code (88 atoms): 333 s on 32 vCPUs (AMD EPYC 9755).", "PBEsol single point of the cleaved cell, in our DFT code (88 atoms): 227 s on 32 vCPUs (Intel Xeon).", "RPBE relaxation of the bulk, in our DFT code (1 atoms): 9 s on 16 vCPUs (AMD EPYC).", "RPBE single points of the bicrystal and the perfect crystal, in our DFT code, in which at least one calculation stopped for want of memory (88 atoms): 540 s on 16 vCPUs (Intel Xeon).", "RPBE single points of the bicrystal and the perfect crystal, in our DFT code (88 atoms): 860 s on 32 vCPUs (Intel Xeon).", "RPBE single point of the cleaved cell, in our DFT code (88 atoms): 153 s on 32 vCPUs (AMD EPYC).", "r²SCAN single points of the bicrystal and the perfect crystal, in our DFT code (176 atoms): 318 s on 32 vCPUs (AMD EPYC).", "search for the perfect crystal's weakest flat cut, on the learned potential PET-MAD (46 atoms): 26 s on 8 vCPUs (AMD EPYC).", "r²SCAN relaxation and single point of the cleaved cell, in our DFT code (46 atoms): 160 s on 16 vCPUs (Intel Xeon)."]}